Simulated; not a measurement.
{"formula": "BaMnO3", "space_group": "P6_3/mmc", "property": "the gap in a hybrid made for molecules, with unscreened exchange at long range", "method": {"name": "a long-range corrected hybrid, starting from the crystal as relaxed in r²SCAN+U (U = 1.7 eV on Mn)", "program": "dft", "settings": {"hybrid": "LC-wPBE"}, "run_in": "LC-ωPBE", "as_run": ["The DFT code calculated the crystal as relaxed in r²SCAN+U, with no atom moved and in its magnetic order, in LC-ωPBE, which has no exact exchange at short range and 100% at long range, on PBE."], "in_general": "CAM-B3LYP (Yanai et al., 2004) and LC-ωPBE (Vydrov and Scuseria, 2006) lack a crystal's screening. Spin–orbit coupling and zero-point motion are left out. Allowing for those, in our tests CAM-B3LYP's gaps were 1 to 3 eV too wide in semiconductors and main-group oxides, and LC-ωPBE's 4 to 5, reaching 5 and 7 with partly filled d shells. CAM-B3LYP was within about 1 eV in alkali halides and alkaline-earth fluorides. The DFT code gives the levels and the moments. Our own scripts find the band edges, taking levels between the k-mesh's points from a like hybrid of shorter range."}, "notes": ["The DFT code calculated the crystal as relaxed in r²SCAN+U, with no atom moved and in its magnetic order, in LC-ωPBE, which has no exact exchange at short range and 100% at long range, on PBE."], "structure": {"cell": {"a": 5.715, "c": 4.842}, "sites": [["Ba", "2c", "1/3", "2/3", 0.25], ["Mn", "2a", 0, 0, 0], ["O", "6h", 0.8517, 0.7034, 0.25]], "relaxed_in": "r²SCAN+U (U = 1.7 eV on Mn)", "starting_structure": "a calculated one from the Materials Project"}, "values": {"band_gap_by_LC-ωPBE_in_eV": 9.26}, "notes_on_the_results": {"notes": ["Band gap (LC-ωPBE): 9.26 eV, indirect. The least direct gap is 9.31 eV. That is in the zone of the magnetic cell, which is twice as large as the crystal's primitive cell and folds its bands. r²SCAN+U's own gap is 2.75 eV, and direct.", "Moments in LC-ωPBE: Mn 2.52 (2.54 before) μB, with a net moment of 0.00 μB per formula unit."]}, "run_times": {"this_calculation": ["LC-ωPBE single point (20 atoms, 32 k-points, spin-polarised): 2.2 min on 16 vCPUs (AMD EPYC)."]}}